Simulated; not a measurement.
{"formula": "Fe2ScOsO8", "space_group": "Cmmm", "property": "electric field gradients and quadrupole couplings", "method": {"name": "r²SCAN+U (U = 2.5 eV on Fe)", "program": "dft", "known_error": "These runs use the DFT code's usual PAW data, as the ground state did."}, "notes": ["The gradients are for atoms at rest. Vzz is the tensor's principal value of largest size. A coupling is the size of eQVzz/h, for the isotope's tabulated quadrupole moment Q (Stone, IAEA, INDC(NDS)-0833, 2021). A site's number counts its element's sites in the structure's order.", "Spin–orbit coupling is left out, which can move the gradients at and beside Os. In our tests it moved some heavy elements' by next to nothing, and Bi's in Bi₂Se₃ by over half.", "We haven't compared a gradient at Os with measurement, so the known error doesn't cover it.", "The gradients are those of the magnetic state, whose order, uneven filling of the orbitals or slight distortion can give a site a gradient or an asymmetry that the structure's symmetry forbids. Where it makes a site's atoms differ, the largest is given. An NQR line leaves out the hyperfine field of that order, which would split it.", "The gradient at Os depends on how its open d shell is filled, which spin–orbit coupling, left out here, can change. In our tests on four salts of Fe with nearly degenerate d orbitals, the splittings were mostly 1.6 to 3 times too large.", "The remaining notes are on the crystal's structure and ground state.", "The magnetic orders were compared without spin–orbit coupling, which is strong on Os, and can change which is lowest.", "r²SCAN+U can choose the wrong magnetic order, or give one to a crystal that really has none."], "caution": "Some of these results are doubtful; see the notes after them.", "structure": {"cell": {"a": 6.52, "b": 6.558, "c": 6.152}, "sites": [["Fe", "4k", 0, 0, 0.2391], ["Sc", "2b", 0.5, 0, 0], ["Os", "2c", 0.5, 0, 0.5], ["O", "4g", 0.1908, 0, 0], ["O", "4h", 0.2154, 0, 0.5], ["O", "8n", 0, 0.3029, 0.2745]], "relaxed_in": "r²SCAN+U (U = 2.5 eV on Fe)", "starting_structure": "a calculated one, made by putting other elements into a structure from the Materials Project or the Crystallography Open Database and relaxing it with the learned potential PET-OMat"}, "values": {"sites": {"Fe": {"Vzz_1e21_V_per_m2": 1.7, "asymmetry": 0.67}, "Sc": {"Vzz_1e21_V_per_m2": -6.28, "asymmetry": 0.62, "isotope": "45Sc", "quadrupole_coupling_size_MHz": 33.4, "highest_NQR_line_MHz": 6.88}, "Os": {"Vzz_1e21_V_per_m2": 13.8, "asymmetry": 0.66, "Vzz_axis": "along a (towards a neighbouring O)", "isotope": "189Os", "quadrupole_coupling_size_MHz": 286, "highest_NQR_line_MHz": 153}, "O1": {"Vzz_1e21_V_per_m2": 3.5, "asymmetry": 0.81, "isotope": "17O", "quadrupole_coupling_size_MHz": 2.17, "highest_NQR_line_MHz": 0.592}, "O2": {"Vzz_1e21_V_per_m2": 3.12, "asymmetry": 0.98, "isotope": "17O", "quadrupole_coupling_size_MHz": 1.93, "highest_NQR_line_MHz": 0.513}, "O3": {"Vzz_1e21_V_per_m2": 5.33, "asymmetry": 0.06, "isotope": "17O", "quadrupole_coupling_size_MHz": 3.3, "highest_NQR_line_MHz": 0.99}}}, "ground_state": {"method": "r²SCAN+U", "program": "dft", "energy_above_hull_meV_per_atom": 63, "magnetic_order": "antiferromagnetic"}, "notes_on_the_results": {"notes": ["By Löwdin's projections in the DFT code, Os's d orbitals hold 5.49 electrons, and dxy + dx²−y² − (dxz + dyz)/2 − dz² is +0.30, with z along the axis of Vzz. These counts move charge from anions to cations, so they compare only between sites with like neighbours, and to about 0.03 electron. A positive imbalance makes Vzz more positive, but uneven p orbitals, which aren't counted, often outweigh it.", "Where the asymmetry is near 1, Vzz's sign and axis say little.", "The remaining notes are on the crystal's structure and ground state.", "The electrons with a U may settle in several states, and this is the lowest that a search found in this cell.", "The crystal has moments on Os, which has no U, and in our tests on such compounds the gap in r²SCAN+U was typically a third of HSE06's."]}, "run_times": {"this_property": ["r²SCAN+U single point with electric field gradients (24 atoms, 392 k-points, spin-polarised): 50 s on 16 vCPUs (Intel Xeon).", "r²SCAN+U single point (24 atoms, 392 k-points, spin-polarised): 68 s on 16 vCPUs (Intel Xeon).", "Together these used 31 vCPU-minutes."]}}